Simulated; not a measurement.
{"formula": "Pd2PtTe4", "space_group": "C2/m", "property": "band gap", "method": {"name": "HSE06, without phonons or spin–orbit coupling, but for the values that name the coupling", "program": "dft", "known_error": "In our tests HSE06 closed several narrow gaps, of up to 0.3 eV, and an optical one of 0.75 eV. A zero can also be false where the real crystal has a lower symmetry."}, "notes": ["The calculation keeps the crystal's symmetry, so it could miss a gap that needs orbitals or charges to order, or atoms to pair."], "structure": {"cell": {"a": 13.118, "b": 4.201, "c": 6.971, "beta": 120.73}, "sites": [["Pd", "4i", 0.2644, 0, 0.2842], ["Pt", "2a", 0, 0, 0], ["Te", "4i", 0.113, 0, 0.4553], ["Te", "4i", 0.3643, 0, 0.0163]], "relaxed_in": "r²SCAN", "starting_structure": "a calculated one from the Alexandria database"}, "values": {"band_gap_eV": 0.0, "band_gap_with_spin_orbit_eV": 0.0}, "ground_state": {"method": "r²SCAN", "program": "dft", "energy_above_hull_meV_per_atom": 88, "band_gap_eV": 0.0, "band_gap_with_spin_orbit_eV": 0.0, "magnetic_order": "none"}, "notes_on_the_results": {"notes": ["When HSE06 is made self-consistent with spin–orbit coupling, there is still no gap."]}, "run_times": {"this_property": ["HSE06 single point with band energies (7 atoms, 108 k-points, bands at 8 k-points): 30 s on 16 vCPUs (AMD EPYC).", "HSE06 single point (7 atoms, 108 k-points): 19 s on 16 vCPUs (AMD EPYC).", "r²SCAN+SOC single point with band energies (7 atoms, 200 k-points, with a search for the band edges over many further k-points): 32 s on 16 vCPUs (Intel Xeon).", "HSE06+SOC single point with band energies (7 atoms, 108 k-points, bands at 2 k-points): 1.8 min on 32 vCPUs (AMD EPYC).", "Together these used 79 vCPU-minutes."]}}